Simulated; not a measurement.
{"formula": "Ca2Mn(BO3)2", "space_group": "C2/m", "property": "band gap", "method": {"name": "HSE06, without phonons or spin–orbit coupling", "program": "dft", "known_error": "We have no test on such salts of divalent manganese, and in our tests on ten ionic halides without moments, to which it gave 4 to 6 eV, HSE06 was 1.1 to 2.6 eV narrower than the measured band gap."}, "notes": ["Whether the gap is direct is judged in the zone of the magnetic cell, which is twice as large as the crystal's primitive cell and folds its bands.", "Excitations within a partly filled d shell can absorb light far below this gap.", "The remaining notes are on the crystal's structure and ground state.", "r²SCAN+U can choose the wrong magnetic order, or give one to a crystal that really has none."], "values": {"band_gap_eV": 4.62, "gap_type": "indirect", "least_direct_gap_eV": 4.67, "sizes_of_the_largest_moments_within_atomic_spheres_μB": {"Mn": 4.24}}, "structure": {"cell": {"a": 8.79, "b": 5.103, "c": 6.009, "beta": 118.14}, "sites": [["Ca", "4i", 0.2035, 0, 0.6822], ["Mn", "2a", 0, 0, 0], ["B", "4i", 0.4541, 0, 0.2471], ["O", "4i", 0.2789, 0, 0.1333], ["O", "8j", 0.0476, 0.2686, 0.3013]], "relaxed_in": "r²SCAN+U (U = 1.7 eV on Mn)", "starting_structure": "a calculated one from the Open Quantum Materials Database"}, "ground_state": {"method": "r²SCAN+U", "program": "dft", "energy_above_hull_meV_per_atom": 24, "band_gap_eV": 3.62, "magnetic_order": "antiferromagnetic"}, "run_times": {"this_property": ["HSE06 single point with band energies (22 atoms, 24 k-points, bands at 5 k-points, spin-polarised): 46 s on 16 vCPUs (AMD EPYC)."]}}